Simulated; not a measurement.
{"material": "amorphous P₁₁Se₈₉", "nominal_atomic_percent": {"P": 11.0, "Se": 89.0}, "how_its_cells_were_made": "A learned potential (a NEP) cooled 6 melts of about 100 atoms (starting temperature 1200 K) at 0.7 K/ps, under 0.3 GPa, and another, PET-MAD, annealed them. VASP, in r²SCAN+rVV10 without spin, then relaxed each glass's atoms and volume at 0 K. The melts were cooled under a load, which was chosen to bring six trial glasses near their measured densities. So fast a quench leaves more disorder than a real glass has, and the composition may really crystallise or unmix.", "cells": 6, "density": {"method": "The volume that VASP's r²SCAN+rVV10 gave after the learned potential's quench.", "known_error": "It was about 4% under the measured density in 32 chalcogenide glasses and films.", "g_per_cm3": 4.03}, "thermal_conductivity": {"method": "Calculated by the harmonic theory of Allen and Feldman, in r²SCAN+rVV10 without spin, by our plane-wave PAW DFT code. That relaxed each cell's atoms again at its volume, to 0.003 eV/Å, and found its force constants by perturbation theory, at 300 eV and Γ. They were interpolated to 4×4×4 wavevectors, with the long-ranged forces of the Born charges. A mode's diffusivity sums its couplings to the others by the heat flux, and we gave that sum's delta function a Gaussian's standard deviation of 0.35 to 0.38 meV, which is four spacings of the lower half of the modes. The modes have Bose–Einstein statistics, and the structure is frozen at every temperature. Anharmonicity, the long free paths of sound waves, any electrons' heat and a film's interfaces are left out.", "known_error": "It usually reads low, and it failed its check on changes. For about 35 chalcogenide glasses and films at room temperature, it gave a median of about 0.75 of the measured value, and 0.6 to 1.15 for eight in ten. Most bulk selenides read about 0.7, as did Ge₂Sb₂Te₅, the best-measured film, while one laboratory's films and two Te-rich glasses mostly read high. It followed the changes among bulk Ge–Ga–Se glasses, but among like tellurides it did worse than assuming none. Other temperatures are unchecked, and many such glasses soften or crystallise below 600 K.", "numerical_tests": "In tests on about ten chalcogenide cells, another k-point moved the value at 300 K by up to 4%, and the recommended 500 eV by about 1% at most. Leaving out the Born charges' forces lowered it by 2 to 6%. VASP's force constants, with our own sum, gave 7% more in one cell. Twice the atoms moved GeSe₂'s by −1 ± 3%.", "cautions": ["Some of these results are doubtful; see the notes after them."], "at_300_k_w_per_m_k": 0.136, "its_standard_error_over_the_cells": 0.002, "by_cell_at_300_k_w_per_m_k": {"1": 0.144, "2": 0.13, "3": 0.134, "4": 0.135, "5": 0.131, "6": 0.141}, "thermal_diffusivity_at_300_k_mm2_per_s": 0.106, "by_temperature_w_per_m_k": {"100 K": 0.126, "150 K": 0.132, "200 K": 0.134, "250 K": 0.135, "300 K": 0.136, "400 K": 0.137, "500 K": 0.137, "600 K": 0.137}, "notes_on_the_results": {"cautions": ["In cells 3 and 6, some interpolated modes away from Γ are imaginary, and are left out."]}}, "minimum_thermal_conductivity": {"method": "Cahill and Pohl's formula, for comparison, with the speeds of sound from Voigt's averages of VASP's r²SCAN+rVV10 elastic constants. For those a learned potential proposed how the ions follow a strain.", "known_error": "It reads high. For about 35 chalcogenides, the value at 300 K was a median 1.3 times the measured one, and 1.1 to 2.1 for eight in ten. Such cells' Young's moduli average about 14% under the measured ones, so the speeds are probably a little low.", "longitudinal_and_transverse_speeds_km_per_s": [2.06, 1.1], "at_300_k_w_per_m_k": 0.24, "at_high_temperature_w_per_m_k": 0.24}, "thermodynamics": {"method": "Our harmonic sums over the same r²SCAN+rVV10 modes of our DFT code, at constant volume.", "known_error": "They weren't checked against measurements. They leave out anharmonicity, expansion, the glass transition and the configurational entropy.", "heat_capacity_j_per_g_k": {"100 K": 0.233, "150 K": 0.275, "200 K": 0.298, "250 K": 0.31, "300 K": 0.318, "400 K": 0.326, "500 K": 0.331, "600 K": 0.333}, "vibrational_entropy_at_300_k_j_per_k_and_mole_of_atoms": 42.4, "zero_point_energy_mev_per_atom": 27.6}, "vibrations": {"method": "Our sums over the same harmonic r²SCAN+rVV10 modes and Allen–Feldman diffusivities of our DFT code, with the cells pooled. A participation ratio is 1 where all atoms share a mode's energy equally.", "known_error": "They weren't checked against measurements. In four cells of various glasses, VASP's wavenumbers agreed within about 5 cm⁻¹ (root mean square). So small a cell describes the lowest band poorly, and overstates a localised mode's participation ratio.", "columns": ["per cent of the modes", "their mean diffusivity in mm²/s", "per cent of the conductivity at 300 K", "their mean participation ratio at Γ", "per cent of the infrared intensity at Γ, by the Born charges of every cell"], "by_wavenumber_per_cm": {"0 to 50": [20.5, 0.262, 53.9, 0.47, 2.3], "50 to 100": [24.3, 0.13, 31.3, 0.41, 7.9], "100 to 150": [18.0, 0.066, 11.6, 0.28, 9.6], "150 to 200": [3.6, 0.009, 0.3, 0.08, 7.1], "200 to 250": [12.3, 0.014, 1.6, 0.1, 10.0], "250 to 300": [11.2, 0.009, 0.9, 0.08, 9.7], "300 to 350": [3.3, 0.006, 0.2, 0.03, 14.2], "350 to 400": [4.4, 0.006, 0.2, 0.03, 15.5], "400 to 450": [1.3, 0.002, 0.0, 0.02, 6.6], "450 to 500": [0.7, 0.01, 0.0, 0.02, 9.6], "500 to 550": [0.5, 0.004, 0.0, 0.02, 7.5]}}, "dielectric_response": {"method": "Perturbation theory in r²SCAN+rVV10 by our DFT code, on one shifted k-point, with the ions' part from the harmonic modes at Γ. One soft mode can dominate that part in a cell, so these are medians over every cell.", "known_error": "These weren't checked against measurements, and defect levels in a quenched cell's gap can inflate them. In 99 chalcogenide cells the electronic constant was a median 6% above that of a method in VASP, and the static one 9%. In cells 1 and 3, the program warned that the k-points may be too few for this response.", "electronic_dielectric_constant": 7.55, "static_dielectric_constant": 10.4, "mean_born_charges_e": {"P": 1.57, "Se": -0.2}}, "run_times": ["r²SCAN+rVV10 relaxation, perturbation theory with a field and Allen–Feldman sums in our DFT code, 6 runs (97 to 104 atoms): 959 to 1,265 s each on 16 vCPUs (AMD EPYC)."]}